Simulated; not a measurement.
{"formula": "La6Ru2IrAu", "space_group": "R3", "property": "electric field gradients and quadrupole couplings", "method": {"name": "r²SCAN", "program": "dft", "known_error": "These runs use's own PAW data, which differ from the ground state's."}, "notes": ["The gradients are for atoms at rest. Vzz is the tensor's principal value of largest size. A coupling is the size of eQVzz/h, for the isotope's tabulated quadrupole moment Q (Stone, IAEA, INDC(NDS)-0833, 2021). A site's number counts its element's sites in the structure's order.", "Spin–orbit coupling is left out, which can move the gradients at and beside Ir and Au. In our tests it moved some heavy elements' by next to nothing, and Bi's in Bi₂Se₃ by over half."], "caution": "Some of these results are doubtful; see the notes after them.", "values": {"sites": {"La1": {"Vzz_1e21_V_per_m2": 4.76, "asymmetry": 0.45, "isotope": "139La", "quadrupole_coupling_size_MHz": 23.7, "highest_NQR_line_MHz": 4.98}, "La2": {"Vzz_1e21_V_per_m2": -5.02, "asymmetry": 0.9, "isotope": "139La", "quadrupole_coupling_size_MHz": 25.0, "highest_NQR_line_MHz": 4.9}, "Ru1": {"Vzz_1e21_V_per_m2": -2.44, "asymmetry": 0.0, "isotope": "101Ru", "quadrupole_coupling_size_MHz": 27.2, "highest_NQR_line_MHz": 8.15}, "Ru2": {"Vzz_1e21_V_per_m2": -0.89, "asymmetry": 0.0, "isotope": "101Ru", "quadrupole_coupling_size_MHz": 9.89, "highest_NQR_line_MHz": 2.97}, "Ir": {"Vzz_1e21_V_per_m2": -8.89, "asymmetry": 0.0, "isotope": "191Ir", "quadrupole_coupling_size_MHz": 175, "highest_NQR_line_MHz": 87.7}, "Au": {"Vzz_1e21_V_per_m2": -12.4, "asymmetry": 0.0, "Vzz_axis": "along c", "isotope": "197Au", "quadrupole_coupling_size_MHz": 163, "highest_NQR_line_MHz": 81.7}}}, "structure": {"cell": {"a": 7.275, "c": 19.998}, "sites": [["La", "9b", -0.0001, 0.6367, 0], ["La", "9b", 0.0126, 0.3442, 0.5054], ["Ru", "3a", 0, 0, 0.2553], ["Ru", "3a", 0, 0, 0.7602], ["Ir", "3a", 0, 0, 0.5827], ["Au", "3a", 0, 0, 0.0808]], "relaxed_in": "r²SCAN", "starting_structure": "a calculated one from the Alexandria database"}, "ground_state": {"method": "r²SCAN", "program": "dft", "energy_above_hull_meV_per_atom": 77, "magnetic_order": "none"}, "notes_on_the_results": {"notes": ["By Löwdin's projections in the DFT code, Au's d orbitals hold 9.59 electrons, and dxy + dx²−y² − (dxz + dyz)/2 − dz² is 0.00, with z along the axis of Vzz. These counts move charge from anions to cations, so they compare only between sites with like neighbours, and to about 0.03 electron. A positive imbalance makes Vzz more positive, but uneven p orbitals, which aren't counted, often outweigh it.", "The gradient at Au is less sure than the known error says. Those of linear gold(I) were 11 to 38% too small, and those of square-planar gold(III) up to 1.9 mm/s off, most of all where the measured one is near zero.", "The gradient at Ir is less sure than the known error says.", "At La1, La2, Ru1, Ru2 and Ir, a coarser mesh of k-points may change the gradient by up to a quarter, or by 0.04 × 10²¹ V/m² where it is small.", "Where the asymmetry is near 1, Vzz's sign and axis say little."]}, "run_times": {"this_property": ["r²SCAN single point with electric field gradients (10 atoms, 11×11×11 k-mesh): 2.2 min on 16 vCPUs (Intel Xeon).", "r²SCAN single point with electric field gradients on a coarser k-mesh as a check (10 atoms, 9×9×9 k-mesh): 6.3 min on 4 vCPUs (Intel Xeon).", "r²SCAN single point (10 atoms, 324 k-points): 19 s on 16 vCPUs (AMD EPYC).", "Together these used 66 vCPU-minutes."]}}